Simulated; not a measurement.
{"formula": "DyNi12B6", "space_group": "R-3m", "property": "plasma frequency and Fermi velocity", "method": {"name": "r²SCAN", "program": "Our DFT code and BoltzTraP2 26.3.1", "known_error": "In our tests on 28 metals, its plasma frequencies missed the measured ones by 13% in the median and were mostly too high, most of all in the magnets Fe and FeSn, at 1.7 and 2.6 times the measured."}, "notes": ["BoltzTraP2 interpolated the bands from 1024 irreducible k-points. The sums over the Fermi surface are at 300 K, without spin–orbit coupling. The plasma frequency is Drude's, unscreened. All electrons are taken to have one mean free path λ, which isn't calculated. Correlations that make electrons heavier are left out.", "The remaining notes are on the crystal's structure and ground state.", "Dy is calculated as trivalent, with its 4f electrons held in the core, so their moment and levels are left out. Its PAW file is pslibrary's, regenerated with an added f projector that was set by agreement with VASP."], "values": {"plasma_frequency_eV": 3.33, "rms_fermi_velocity_1e5_m_per_s": 3.02, "resistivity_times_mean_free_path_1e-16_ohm_m2": 13.9, "lowest_plasma_frequency_eV": 3.21, "highest_plasma_frequency_eV": 3.58, "resistivity_times_mean_free_path_along_best_axis_1e-16_ohm_m2": 12.3, "resistivity_times_mean_free_path_along_worst_axis_1e-16_ohm_m2": 14.8}, "structure": {"cell": {"a": 9.413, "c": 7.306}, "sites": [["Dy", "3a", 0, 0, 0], ["Ni", "18g", 0.3695, 0, 0.5], ["Ni", "18h", 0.0888, 0.9112, 0.3646], ["B", "18h", 0.1453, 0.8547, 0.6195]], "relaxed_in": "r²SCAN", "starting_structure": "a calculated one from the Materials Project"}, "ground_state": {"method": "r²SCAN", "program": "our DFT code", "energy_above_hull_meV_per_atom": 0, "magnetic_order_without_4f_moments": "none"}, "notes_on_the_results": {"notes": ["The plasma frequency is 3.21 eV in the ab plane and 3.58 along c, with a root mean square of 3.33. On their own k-mesh, these sums have 0.46 states per eV and atom at the Fermi level.", "The resistivity times λ is 14.8 × 10⁻¹⁶ Ω m² in the ab plane and 12.3 along c, with a harmonic mean of 13.9."]}, "run_times": {"this_property": ["Our DFT code, r²SCAN single point with band energies, 8 runs (19 atoms, 275 k-points): from 12 s (bands at 55 k-points) to 63 s (bands at 512 k-points) on 16 vCPUs, summing to 4.6 min.", "BoltzTraP2, band interpolation and Boltzmann transport, 4 runs (19 atoms, 9 bands): from 5 s (55 irreducible k-points) to 14 s (1,024 irreducible k-points) on 4 vCPUs (AMD EPYC), summing to 30 s.", "Together these used 76 vCPU-minutes."]}}